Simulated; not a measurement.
{"formula": "Ba3Sr2Ca", "space_group": "Cmmm", "property": "orbital make-up of the electronic states", "method": {"name": "r²SCAN, with Löwdin's projections of the states", "program": "our DFT code", "known_error": "In our tests on 61 crystals, our DFT code and VASP agreed within 0.05 eV on a centre and 1 point on a share nine times in ten, but another choice of orbitals often changes a share by 10 to 60% of itself, and typically moves a centre by 0.1 eV, or by 0.3 for an early metal's d and 0.7 for a metal's p."}, "notes": ["Our DFT code projects the states on free atoms' orbitals, made orthogonal by Löwdin's method, and our own script averages over energy, so counts and shares are approximate.", "A shell's centre is the mean energy of the middle 80% of its filled states, over all its element's atoms, and its marks are the means around their 10% and 90% points. Its count includes its share of the bonds, so a formally empty shell has one too.", "Energies are from the Fermi level, and states are counted down to −17 eV. A shell may have gaps between its marks, so its centre is a mean and needn't be a level. Weight in a distant band can pull a mark far out, and the centre too.", "Densities of states are of both spins, and are converged to about 5%, except beside narrow peaks and in dips. Those at the Fermi level are averaged over about 0.1 eV, so beside a steep edge they take in its tail.", "The rest of the states lies in shells that aren't named, such as most elements' outer s, or in no orbital, as between the atoms. Most metals' empty p shells aren't projected on, so their neighbours' counts and shares take in part of that weight.", "The empty d shells of Ba, Sr and Ca are projected on for the shares, and not for the counts.", "The d shells of Ba, Sr and Ca are wide enough to take in part of the neighbours' states, so their weight at the Fermi level can be too high.", "These states are calculated without spin–orbit coupling, which would split Ba 5p."], "caution": "The crystal's structure or ground state is in some doubt; see the notes after the results.", "values": {"filled_shells": {"Ba 5p": {"electrons_per_atom": 6.0, "centre_eV": -14.59, "lower_mark_eV": -14.7, "upper_mark_eV": -14.4}}, "states_at_the_fermi_level_per_eV_per_atom": 1.04, "mean_states_per_eV_per_atom_in_ranges_from_the_fermi_level": {"−1.5 to 0 eV": 0.98, "−0.3 to 0 eV": 1.26, "0 to 0.3 eV": 0.99, "0 to 1.5 eV": 1.8}, "shares_at_the_fermi_level_percent": {"Ba 5d": 54, "Sr 4d": 21, "Ca 3d": 9, "the rest": 16}, "states_at_the_fermi_level_per_eV_per_atom_of_its_element": {"Ba 5d": 1.13, "Sr 4d": 0.67, "Ca 3d": 0.56}}, "structure": {"cell": {"a": 6.861, "b": 20.386, "c": 5.008}, "sites": [["Ba", "2a", 0, 0, 0], ["Ba", "4j", 0, 0.1676, 0.5], ["Sr", "4i", 0, 0.3396, 0], ["Ca", "2c", 0.5, 0, 0.5]], "relaxed_in": "r²SCAN", "starting_structure": "a calculated one from the Alexandria database"}, "ground_state": {"method": "r²SCAN", "program": "our DFT code", "energy_above_hull_meV_per_atom": 25, "magnetic_order": "antiferromagnetic", "kind_of_order_is_decided_in_this_method": false}, "notes_on_the_results": {"notes": ["Within 1.5 eV of the Fermi level the density of states, per eV and atom and averaged over about 0.1 eV, is highest (2.70) at +1.35 eV. Within 1.5 eV of the Fermi level it is lowest (0.56) at the lower end of that range.", "The remaining notes are on the crystal's structure and ground state.", "The magnetic order is undecided, since the lowest states are too close to rank with confidence. Only some starts reach its moments, and DFT often gives such a metal moments that the real one lacks, so this one's may not be real.", "In the search of magnetic orders, one start lost its moments as it relaxed, and ended about 12 meV per atom below the ground state that is given, in another structure. So the crystal has a lower form.", "In its magnetic order, a distortion strains the crystal by up to 2.0% and shifts atoms by up to 0.04 Å, which is averaged out in the structure that is given."]}, "run_times": {"this_property": ["Our DFT code, r²SCAN single point with density of states, 2 runs (12 atoms, 100 k-points, 567-point k-mesh for the density of states, spin-polarised): 11 to 13 min each on 16 vCPUs (AMD EPYC).", "Our DFT code, r²SCAN single point with density of states, 2 runs (12 atoms, 294 k-points, 567-point k-mesh for the density of states, spin-polarised): 14 to 17 min each on 32 vCPUs (AMD EPYC).", "Together these used 23 vCPU-hours.", "Of these, the runs added for the analysis of the shells (methods run: r²SCAN) used 11 vCPU-hours.", "Of these, the runs added for the analysis of the Fermi level (methods run: r²SCAN) used 12 vCPU-hours.", "A calculation may also rest on runs that weren't added for it."]}}